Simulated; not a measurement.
{"formula": "CaCo5P3", "space_group": "Cmcm", "property": "electric field gradients and quadrupole couplings", "method": {"name": "r²SCAN", "program": "dft", "known_error": "In our tests on 74 crystals, none a known magnet or with a U, 83 quadrupole couplings lay typically 10% from the measured ones, but small ones can be far off, and in four salts with nearly degenerate d orbitals Fe's Mössbauer splittings were mostly 1.6 to 3 times too large."}, "notes": ["The gradients are for atoms at rest. Vzz is the tensor's principal value of largest size. A coupling is the size of eQVzz/h, for the isotope's tabulated quadrupole moment Q (Stone, IAEA, INDC(NDS)-0833, 2021). A site's number counts its element's sites in the structure's order.", "The gradients are those of the magnetic state, whose order, uneven filling of the orbitals or slight distortion can give a site a gradient or an asymmetry that the structure's symmetry forbids. Where it makes a site's atoms differ, the largest is given. An NQR line leaves out the hyperfine field of that order, which would split it.", "The remaining notes are on the crystal's structure and ground state.", "r²SCAN puts the magnetic metals Cr, Fe and Co too low in energy beside many of their compounds, so one that has been made can seem unstable, most of all where that element is among its competing phases.", "r²SCAN can give a metal moments that are too large, or that the real one lacks, and can choose the wrong order."], "caution": "Some of these results are doubtful; see the notes after them.", "structure": {"cell": {"a": 3.543, "b": 11.465, "c": 11.234}, "sites": [["Ca", "4c", 0, 0.1599, 0.25], ["Co", "4a", 0, 0, 0], ["Co", "8f", 0, 0.1976, 0.5672], ["Co", "8f", 0, 0.4479, 0.1472], ["P", "4c", 0, 0.8781, 0.25], ["P", "8f", 0, 0.3811, 0.5393]], "relaxed_in": "r²SCAN", "starting_structure": "a calculated one from the Alexandria database"}, "values": {"sites": {"Ca": {"Vzz_1e21_V_per_m2": -0.2, "asymmetry": 0.19, "isotope": "43Ca", "quadrupole_coupling_size_MHz": 0.199, "highest_NQR_line_MHz": 0.043}, "Co1": {"Vzz_1e21_V_per_m2": -1.79, "asymmetry": 0.08, "Vzz_axis": "at 76° to its shortest bond (to P)", "isotope": "59Co", "quadrupole_coupling_size_MHz": 18.2, "highest_NQR_line_MHz": 3.89}, "Co2": {"Vzz_1e21_V_per_m2": -2.14, "asymmetry": 0.3, "Vzz_axis": "at 15° to its shortest bond (to P)", "isotope": "59Co", "quadrupole_coupling_size_MHz": 21.8, "highest_NQR_line_MHz": 4.63}, "Co3": {"Vzz_1e21_V_per_m2": -1.85, "asymmetry": 0.32, "Vzz_axis": "towards a neighbouring Co", "isotope": "59Co", "quadrupole_coupling_size_MHz": 18.7, "highest_NQR_line_MHz": 3.97}, "P1": {"Vzz_1e21_V_per_m2": 2.22, "asymmetry": 0.5}, "P2": {"Vzz_1e21_V_per_m2": -2.11, "asymmetry": 0.11}}}, "ground_state": {"method": "r²SCAN", "program": "dft", "energy_above_hull_meV_per_atom": 31, "magnetic_order": "antiferromagnetic"}, "notes_on_the_results": {"notes": ["By Löwdin's projections, Co1's d orbitals hold 8.01 electrons, and dxy + dx²−y² − (dxz + dyz)/2 − dz² is −0.05, with z along the axis of Vzz; Co2's d orbitals hold 8.02 electrons, and dxy + dx²−y² − (dxz + dyz)/2 − dz² is +0.08, with z along the axis of Vzz; Co3's d orbitals hold 7.90 electrons, and dxy + dx²−y² − (dxz + dyz)/2 − dz² is +0.13, with z along the axis of Vzz. These counts move charge from anions to cations, so they compare only between sites with like neighbours, and to about 0.03 electron. A positive imbalance makes Vzz more positive, but uneven p orbitals, which aren't counted, often outweigh it.", "At Ca, P1 and P2, a coarser mesh of k-points may change the gradient by up to a quarter, or by 0.04 × 10²¹ V/m² where it is small."]}, "run_times": {"this_property": ["r²SCAN single point with electric field gradients, 2 runs (36 atoms, spin-polarised): 3.4 min (126 k-points) and 4.6 min (240 k-points) on 16 vCPUs (Intel Xeon).", "r²SCAN single point (36 atoms, 240 k-points, spin-polarised): 7.8 min on 16 vCPUs (Intel Xeon).", "Together these used 4.2 vCPU-hours."]}}